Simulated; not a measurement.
{"formula": "CaGe3", "space_group": "R-3m", "property": "optical response and colour of a metal", "method": {"name": "r²SCAN", "program": "dft", "known_error": "In our tests on 21 metals, its reflectance near 633 nm missed the measured one by 4 percentage points in the median, but by 19 to 28 in copper, TiN and AuAl₂, and in an earlier test by 38 in VN."}, "notes": ["The spectrum is that of independent particles, without local fields or spin–orbit coupling. The free electrons' damping isn't calculated, but taken as 0.1 eV. The transitions between bands are smeared by 0.1 eV, and their lifetimes, which would smooth peaks and dips, are left out.", "A reflectance is a flat surface's at normal incidence, and the colour is that of its mirror reflection in daylight. They and ε are means over polarisations. The film is free-standing and has that mean ε, and the sunlight is AM1.5G. The sphere is far smaller than the wavelength, and a value for a range is a mean over photon energy.", "The lowest plasmon is taken as the first energy at which ε₁ rises through zero with an ε₂ under 2, or under 5 if that zero is sharp. The strongest peak of energy loss can lie far higher. Over 8 eV ε₁ often grazes zero, so the plasmon can be many eV wide, and another zero could have counted. Its energy hasn't been tested against measurement."], "values": {"unscreened_plasma_energy_of_free_electrons_eV": 5.54, "least_unscreened_plasma_energy_over_polarisations_eV": 4.1, "polarisation_of_plasmon_and_onset": "along c", "lowest_plasmon_eV": 14.92, "interband_onset_eV": null, "reflectance_percent": {"450 nm": 67, "550 nm": 70, "633 nm": 73, "650 nm": 73}, "permittivity_at_633_nm": {"ε1": -17, "ε2": 22}, "interband_ε2": {"0.5 eV": 138, "0.75 eV": 79, "1 eV": 51, "1.25 eV": 36, "1.5 eV": 31, "2 eV": 21, "3 eV": 12, "5 eV": 6.1}, "plasmonic_quality_−ε1/ε2_at_633_nm": 0.79, "colour_CIELAB": {"L*": 87, "a*": 1, "b*": 3, "C*": 3}, "sunlight_absorbed_by_an_opaque_piece_percent": 27, "daylight_through_a_10_nm_film_percent": 20, "width_of_hyperbolic_range_eV": 0.0, "absorption_of_a_small_sphere_in_water_um2_per_um3": {"400 to 700 nm": 12, "700 to 1350 nm": 2.8}, "mean_interband_ε2_from_800_to_2500_nm": 60}, "structure": {"cell": {"a": 6.276, "c": 22.027}, "sites": [["Ca", "3a", 0, 0, 0], ["Ca", "6c", 0, 0, 0.214], ["Ge", "9e", 0.5, 0, 0], ["Ge", "18h", 0.1388, 0.8612, 0.5582]], "relaxed_in": "r²SCAN", "starting_structure": "a guess, made by putting other elements into a known structure and scaling its cell"}, "ground_state": {"method": "r²SCAN", "program": "dft", "energy_above_hull_meV_per_atom": 204, "magnetic_order": "none"}, "notes_on_the_results": {"notes": ["The free electrons' plasma energy is 5.54 eV (4.1 across c and 7.6 along c). The plasmon is given for light polarised along c, where the crystal conducts best. With the transitions between bands, the lowest plasmon lies at 14.92 eV, where that polarisation's ε₁ rises through zero and ε₂, with the free electrons' part, is 0.15.", "For light polarised along c, the ε₂ of the transitions between bands is already over 1 at 0.3 eV, the lowest energy that is looked at, so no onset is given. A clear window, in which it stays under 1 just above the plasmon, is looked for only where the plasmon lies under 5 eV.", "At 633 nm, by axis, ε is −10 + 27i across c and −32 + 13i along c. Depending on the polarisation, it reflects 66% across c and 88% along c, a contrast of 22 points.", "The absorption of a small sphere of it in water has no strong, clear peak between 0.5 and 5 eV, but rises to 84 μm² per μm³ by 5 eV. The sphere's plasmon needs ε₁ near −3.5 and a small ε₂.", "The remaining notes are on the crystal's structure and ground state.", "Another structure of this formula, one from the Materials Project in space group I4/mmm, lies 38 meV per atom below the crystal."]}, "run_times": {"this_property": ["r²SCAN single point with independent-particle optics (12 atoms, 245 k-points, 166 bands, k·p interpolation between the k-points): 2.9 min on 4 vCPUs (Intel Xeon)."]}}